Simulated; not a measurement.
{"fragment": "NH2N", "formula": "H2N2", "face": "HfN(100)", "about": "Part of a network of reactions for the thermal atomic layer deposition of HfN on itself. The slab was cut from the crystal at rev-vdW-DF2's lattice (a = 4.529 Å), and is 6.9 Å thick, with its lowest 50% of atoms held and Hf and N outermost. In rev-vdW-DF2 it had the lowest surface energy of 6 endings with the film's own formula, of 6 low-index faces that aren't polar, each in its smallest cell. In rev-vdW-DF2's tests of this slab with Cl, CO and an adatom, a finer k-mesh than the energies' moved an energy of adsorption by up to 0.02 eV (1.1%), a wider cell (where the site was the same) by 0.01 eV (0.6%), and more held layers by 0.07 eV (3.0%), where the percentages are of those energies' mean size. Its low work function can bring the program's warning of density in the vacuum, but 7.5 Å more vacuum moved the energies of NH₃, NH₂ and Br by at most 0.001 eV (0.1% of their binding). Vibrations are taken on a rigid slab, so by the reduced mass the stretch of a bond to one of its N, other than H's, can be a quarter or more too low.", "method": "Plane-wave PAW DFT. rev-vdW-DF2 made the structures and vibrations, from starts that learned potentials proposed, and r²SCAN+rVV10, optB88-vdW and RPBE are single points on those structures. optB88-vdW is close kin to rev-vdW-DF2, so their agreement shows little, and RPBE has no dispersion, so it binds large fragments too weakly. A star marks what is adsorbed. Each fragment is alone in its cell on a clean face, where a film that grows is crowded and rough. Energies are electronic, with no zero-point energy unless they say so. The slab is Hf40N40, with its lowest 40 atoms held, in a cell of 1.03 nm² by 25 Å, with a dipole correction. Its k-mesh is 2×2 shifted for structures and 3×3 for energies, which are extrapolated from a Gaussian smearing of 0.2 eV. Each energy had a search for lower electronic states. rev-vdW-DF2's also tested for a magnet, and the other methods have spin only where it found one. Free molecules and solids were relaxed in rev-vdW-DF2 too, in cells and meshes of their own, and each method has one cutoff for them and the slab. Atoms count as bonded within 1.22 times the sum of their covalent radii plus 0.1 Å, and hollows of different stacking aren't told apart. Wavenumbers are with the slab held still, so by the reduced mass the stretch of a bond to one of its atoms is too low, by up to about half where that atom is much the lighter.", "search": "The learned potential PET-MAD relaxed 40 starts, which were made by docking it at random sites. It then tried 16 changes to the lowest. Another learned potential relaxed 96 more starts. DFT relaxed 5 of the proposed structures.", "known_errors": ["Against 9 binding energies of H, O and small molecules on Ru, Rh and Ir, derived from measurements, the mean absolute error was 0.33 eV (29% of the mean size) in rev-vdW-DF2, 0.49 (43%) in r²SCAN+rVV10, 0.33 (29%) in optB88-vdW and 0.29 (25%) in RPBE. In rev-vdW-DF2, all of them were too strong. RPBE's error is mostly that of NH₃ and two alkanes, which it binds too weakly or not at all. In rev-vdW-DF2, 7 differences between them of over 0.2 eV (0.61 on average) were 25% off, and 100% had the right sign. So rev-vdW-DF2 missed our pass mark (0.2 eV and 25%, with differences under 50% off and 85% right in sign). Trends between faces are barely tested. No measured case had a halogen, a precursor or a large ligand, or was on Mo or a compound.", "A random 75 early fragments were searched again, about three times as hard and from another seed. In rev-vdW-DF2 that found a state over 0.1 eV lower (3% of a mean formation energy) in 6 of them, by at most 0.8 eV. The larger ones among them had had about 50 to 65 starts on PET-MAD, where later ones have 112."], "formation_energy_eV": {"reaction": "2 NH3(g) → NH2N* + 2 H2(g)", "rev-vdW-DF2": 1.06, "r²SCAN+rVV10": 0.94, "optB88-vdW": 0.86, "RPBE": 1.78, "range": "0.92 eV, 79% of their mean size (0.20 eV without RPBE)", "signs": "agree"}, "in_rev-vdW-DF2": {"bonded": "N to 2 Hf; N to 1 Hf", "bonds_to_the_slab_Å": {"N1–Hf(s)": [2.14, 2.18], "N2–Hf(s)": [2.31]}, "own_bonds_Å": {"N1–N2": 1.43, "N2–H3": 1.02, "N2–H4": 1.04}, "bader_charge_e": -1.05, "bader_charges_e": {"N1": -0.94, "N2": -0.77, "H3": 0.36, "H4": 0.3}, "work_function_eV": {"clean": 2.87, "with_it": 2.79}, "d_band_centre_of_the_bonded_atoms_when_clean_eV": 1.44, "largest_move_of_a_slab_atom_Å": 0.35, "wavenumbers_cm-1": "181 220 280 366 492 575 860 1023 1144 1535 3117 3375", "poses_and_their_eV_above_it_on_the_structures_mesh": [["N to 2 Hf; N to 1 Hf", 0.0], ["N to 1 Hf (×2)", 0.07], ["N to 1 Hf", 0.46]], "structure_Å": "N1 0.00 0.00 1.70; N2 1.14 -0.68 2.24; H3 1.40 -0.28 3.15; H4 1.04 -1.70 2.33; Hf(s) 1.48 0.34 0.19; Hf(s) -1.35 -0.61 0.10"}, "run_times": ["a search for a fragment's poses with the learned potential PET-MAD (84 atoms): 137 s on 16 vCPUs (AMD EPYC).", "relaxations with a learned potential, and not DFT (84 atoms): 9 s on one shared H100.", "rev-vdW-DF2 relaxation of a slab, 6 runs (80 to 84 atoms): 41 to 369 s each on 16 vCPUs (AMD EPYC, Intel Xeon).", "rev-vdW-DF2 single point on a slab, with a search for lower electronic states, 4 runs (80 to 84 atoms): 50 to 651 s each on 16 vCPUs (AMD EPYC, Intel Xeon).", "r²SCAN+rVV10 single point on a slab, with a search for lower electronic states, 2 runs (80 to 84 atoms): 185 to 281 s each on 16 vCPUs (AMD EPYC).", "optB88-vdW single point on a slab, with a search for lower electronic states, 2 runs (80 to 84 atoms): 68 to 214 s each on 16 vCPUs (AMD EPYC, Intel Xeon).", "RPBE single point on a slab, with a search for lower electronic states, 2 runs (80 to 84 atoms): 52 to 60 s each on 16 vCPUs (AMD EPYC).", "rev-vdW-DF2 force constants of an adsorbate by finite differences in the DFT code (84 atoms): 917 s on 16 vCPUs (Intel Xeon)."]}